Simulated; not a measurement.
{"formula": "TmCrO3", "space_group": "Pnma", "property": "electric field gradients and quadrupole couplings", "method": {"name": "r²SCAN+U (U = 1 eV on Cr)", "program": "our DFT code", "known_error": "In our tests on 74 crystals, none a known magnet or with a U, 83 quadrupole couplings lay typically 10% from the measured ones, but small ones can be far off, and in four salts with nearly degenerate d orbitals Fe's Mössbauer splittings were mostly 1.6 to 3 times too large."}, "notes": ["The gradients are for atoms at rest. Vzz is the tensor's principal value of largest size. A coupling is the size of eQVzz/h, for the isotope's tabulated quadrupole moment Q (Stone, IAEA, INDC(NDS)-0833, 2021). A site's number counts its element's sites in the structure's order.", "The gradients are those of the magnetic state, whose order, uneven filling of the orbitals or slight distortion can give a site a gradient or an asymmetry that the structure's symmetry forbids. Where it makes a site's atoms differ, the largest is given. An NQR line leaves out the hyperfine field of that order, which would split it.", "Any hyperfine field from the 4f moments of Tm is left out.", "The remaining notes are on the crystal's structure and ground state.", "Tm is calculated as trivalent, with its 4f electrons held in the core, so their moment and levels are left out. Its PAW file is pslibrary's, regenerated with an added f projector that was set by agreement with VASP.", "Tm's empty 4f level may really lie below the conduction band, and narrow the gap.", "In our tests on oxides, the gap in r²SCAN with a U missed measured ones by 0.5 eV on average, and was about as often too wide as too narrow.", "r²SCAN+U can choose the wrong magnetic order, or give one to a crystal that really has none."], "caution": "The crystal's structure or ground state is in some doubt; see the notes after the results.", "structure": {"cell": {"a": 5.503, "b": 7.476, "c": 5.169}, "sites": [["Tm", "4c", 0.072, 0.25, 0.4791], ["Cr", "4a", 0, 0, 0], ["O", "4c", 0.4578, 0.25, 0.6168], ["O", "8d", 0.1955, 0.5589, 0.6896]], "relaxed_in": "r²SCAN+U (U = 1 eV on Cr)", "starting_structure": "a calculated one from the Materials Project"}, "values": {"sites": {"Tm": {"Vzz_1e21_V_per_m2": null}, "Cr": {"Vzz_1e21_V_per_m2": 0.86, "asymmetry": 0.31, "isotope": "53Cr", "quadrupole_coupling_size_MHz": 3.11, "highest_NQR_line_MHz": 1.58}, "O1": {"Vzz_1e21_V_per_m2": 4.8, "asymmetry": 0.34, "Vzz_axis": "along b", "isotope": "17O", "quadrupole_coupling_size_MHz": 2.97, "highest_NQR_line_MHz": 0.872}, "O2": {"Vzz_1e21_V_per_m2": 4.78, "asymmetry": 0.45, "Vzz_axis": "at 20° to its shortest bond (to Cr)", "isotope": "17O", "quadrupole_coupling_size_MHz": 2.96, "highest_NQR_line_MHz": 0.856}}}, "ground_state": {"method": "r²SCAN+U", "program": "our DFT code", "energy_above_hull_meV_per_atom": 0, "magnetic_order_without_4f_moments": "antiferromagnetic"}, "notes_on_the_results": {"notes": ["In 10²¹ V/m², Vzz comes out as −18.4 (asymmetry 0.51) at Tm. That isn't given as a value, since the 4f electrons are frozen as a round shell, which leaves out their own gradient.", "By Löwdin's projections, O1's p orbital along the axis of Vzz holds 1.61 electrons, and the two across it 1.71 each on average; O2's p orbital along the axis of Vzz holds 1.61 electrons, and the two across it 1.71 each on average. These counts move charge from anions to cations, so they compare only between sites with like neighbours, and to about 0.03 electron. In our tests an imbalance of under 0.2 electron followed the gradient poorly.", "The remaining notes are on the crystal's structure and ground state.", "Learned potentials relaxed some other structures of this formula and put them higher, and DFT didn't calculate them, so one may still be lower."]}, "run_times": {"this_property": ["Our DFT code, r²SCAN+U single point with electric field gradients (20 atoms, 200 k-points, spin-polarised): 51 s on 16 vCPUs (Intel Xeon).", "Our DFT code, r²SCAN+U single point (20 atoms, 200 k-points, spin-polarised): 27 s on 16 vCPUs (AMD EPYC).", "Together these used 21 vCPU-minutes."]}}